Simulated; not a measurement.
{"formula": "Cr2ZrO7", "space_group": "Pnnm", "property": "relaxed structure and formation energy", "method": {"name": "r²SCAN+U (U = 1 eV on Cr)", "program": "dft", "known_error": "On oxides and halides with a U in our tests, it missed measured formation enthalpies by 0.03 eV per atom and volumes by 1% on average. Its competing phases and elements may have used any of our builds. Put on one zero, their energies agreed within 0.13 meV per atom in nine of ten, but about one magnetic run in fifty ended in another state."}, "notes": ["A learned potential took the relaxation's first steps, and DFT finished it. No distortion of lower symmetry was looked for, except any that an order of spins or orbitals brings, so the crystal may be unstable against one.", "The hull is built from a list of measured and predicted phases of these elements, in the same method. Most of those were relaxed by a learned potential and then loosely by DFT, which in a few left the potential's cell as it was.", "The energies of the metals with a U, and of O₂, F₂ and Cl₂, each have a shift that is fitted to measured formation enthalpies.", "A label such as O1 counts that element's sites, in the structure's order.", "The formation energy is relative to Cr's fitted energy, ω-Zr (not its usual form) and O₂'s fitted energy.", "Our list of phases has no other structure of this formula, so none was compared.", "r²SCAN+U can choose the wrong magnetic order, or give one to a crystal that really has none."], "caution": "Some of these results are doubtful; see the notes after them.", "structure": {"cell": {"a": 7.205, "b": 8.91, "c": 5.695}, "sites": [["Cr", "4g", 0.1949, 0.3885, 0], ["Zr", "2a", 0, 0, 0], ["O", "2c", 0, 0.5, 0], ["O", "4g", 0.1279, 0.209, 0], ["O", "8h", 0.1823, 0.9272, 0.2584]], "relaxed_in": "r²SCAN+U (U = 1 eV on Cr)", "before_relaxation": {"source": "a calculated one from the Open Quantum Materials Database", "space_group": "Pnnm", "cell": {"a": 7.197, "b": 8.948, "c": 5.697}, "sites": [["Cr", "4g", 0.1955, 0.3861, 0], ["Zr", "2a", 0, 0, 0], ["O", "2c", 0, 0.5, 0], ["O", "4g", 0.1343, 0.2042, 0], ["O", "8h", 0.1807, 0.9231, 0.2554]]}}, "values": {"formation_energy_eV_per_atom": -2.285, "energy_above_hull_meV_per_atom": 119, "band_gap_eV": 0.0, "states_at_fermi_level_per_eV_per_atom": 0.11, "unenhanced_sommerfeld_coefficient_mJ_per_K2_per_mol_of_atoms": 0.26, "density_g_per_cm3": 2.79, "volume_Å3_per_atom": 18.28, "magnetic_order": "ferromagnetic", "kind_of_order_is_decided_in_this_method": true, "net_moment_μB_per_formula_unit": 2.0, "dimensions_of_bonding": 3, "is_polar": false, "nearest_neighbours_Å": {"Cr–O": 1.67, "Zr–O": 2.08}, "neighbours": {"Cr": "4 O (3 at 1.67 and 1 at 1.72 Å) [CrO₄ tetrahedron]", "Zr": "6 O at 2.08 Å [ZrO₆ octahedron]", "O1": "2 Cr at 1.72 Å (180° apart)", "O2": "1 Cr at 1.67 Å and 1 Zr at 2.08 Å (Cr–O–Zr 170°)", "O3": "1 Cr at 1.67 Å and 1 Zr at 2.08 Å (Cr–O–Zr 169°)"}, "shortest_distances_of_other_pairs_Å": {"Cr–Cr": 3.44, "Cr–Zr": 3.73}, "lowest_mixture_of_other_formulas": [{"formula": "Cr5O12", "space_group": "Pbcn", "share_of_atoms": 0.567, "formation_energy_eV_per_atom": -1.84, "structure_is_from": "the Materials Project"}, {"formula": "ZrO2", "space_group": "P2_1/c", "share_of_atoms": 0.25, "formation_energy_eV_per_atom": -3.841, "structure_is_from": "the Materials Project"}, {"formula": "Cr2ZrO8", "space_group": "P-3m1", "share_of_atoms": 0.183, "formation_energy_eV_per_atom": -2.19, "structure_is_by_analogy": true}], "energy_above_that_mixture_meV_per_atom": 119}, "notes_on_the_results": {"notes": ["The states at the Fermi level are averaged over about 0.1 eV. Its bands overlap so little that this average may be what gives it most of them, so they and the Sommerfeld coefficient are only rough.", "Through its 4 O, Cr shares corners with 1 Cr (Cr–O–Cr 180°) and 3 Zr. Through its 6 O, Zr shares corners with 6 Cr.", "The gap depends on the magnetic order: on the k-points of the final runs in r²SCAN+U, an order with opposed spins at +5.0 meV per Cr has a gap of about 0.4 eV, where the given order has none.", "Occupations of the d shells' natural orbitals, out of 1 for each spin, with U = 1 eV on Cr: Cr, majority 0.72 × 2, 0.41 × 2, 0.36 and minority 0.37, 0.36, 0.33, 0.29 × 2.", "The electrons with a U may settle in several states, and this is the lowest that a search found in this cell.", "It has no gap, as the valence and conduction bands overlap, by at least 0.05 eV.", "The crystal comes out as a metal with its U, which suits insulators: a U favours moments, and an order of charges or orbitals that would open a gap can be missed."]}, "run_times": {"relaxation_and_ground_state": ["The learned potential PET-OMat, first guess at the structure, which DFT may not use (20 atoms): 11 s on 4 vCPUs (AMD EPYC).", "r²SCAN+U single point, 9 runs (20 atoms): from 15 s (72 k-points, light settings) to 22 s (24 k-points, spin-polarised) on 4 vCPUs (AMD EPYC), summing to 2.8 min.", "r²SCAN+U single point, 28 runs (spin-polarised): from 9 s (20 atoms, 72 k-points, light settings) to 12 min (80 atoms, 96 k-points) on 16 vCPUs (AMD EPYC), summing to 34 min.", "r²SCAN+U search for the lowest filling of the orbitals, 2 runs (20 atoms, 8 k-points, spin-polarised, light settings): 13 to 53 s each on 4 vCPUs (AMD EPYC).", "r²SCAN+U relaxation, 3 runs (spin-polarised): from 31 s (20 atoms, 120 k-points, 5 steps) to 8.9 min (40 atoms, 72 k-points, 17 steps) on 16 vCPUs (AMD EPYC), summing to 17 min.", "r²SCAN+U single point with band energies, 4 runs (20 atoms, 384 k-points, spin-polarised): from 29 s (bands at 10 k-points) to 41 s (bands at 142 k-points) on 16 vCPUs (AMD EPYC), summing to 2.2 min.", "Together these used 14 vCPU-hours."]}}